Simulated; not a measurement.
{"subject": "A step of wet etching: the Si–Ge bond of Si(OH)₂F–GeH₃, attacked in water by water, with 3 further water molecules", "context": "The cluster is a free molecule that stands for one site of SiGe, with no lattice to hold it. The etchant is met in rinses and every aqueous bath. Clusters and etchants are crossed systematically, so this needn't be a workable etch, and one step's rate isn't a film's etch rate.", "cluster_smiles": "O[Si:1](O)(F)[GeH3:2]", "etchant_smiles": "[OH2:3]", "numbered_atoms": "1 is the centre, 2 leaves it, and 3 or an atom like it attacks. Protons on N, O, S and halogens are free to move, so the names are of the starting forms.", "total_charge": 0, "method": {"search": "A learned potential (OrbMol-v2), with a correction for the solvent that we fitted to DFT, searched at random for the complexes, intermediates and saddles, with protons passing directly or by way of the other molecules. It kept only paths on which the named etchant breaks the named bond, though a water may bind the centre too, and which leave the cluster's other bonds whole. So an attack by another of the molecules, on another bond or on a capping group may be faster. Most of that search ran on a quicker network that we taught to copy the potential, which then refined the lowest. All structures are closed shells, so no path by way of radicals, or of the solid's own electrons and holes, was searched.", "structures_and_vibrations": "B3LYP-D4 in PySCF, in a C-PCM continuum of water with SMD's radii (but at least 2 Å for metals), then converged the lowest candidates, followed each saddle downhill to both its ends by relaxations in short steps, and gave the vibrations, by differences of its forces. Its basis is def2-SVP on H to F, and def2-TZVP on heavier atoms without the main groups' f functions, with diffuse functions on N, chalcogens and halogens. Every structure, vibration and energy here is from DFT or beyond. ", "energies": "Final energies are single points by PySCF, in the def2-TZVPD basis with density fitting, in SMD's continuum of water at 25 °C, with SMD18's radii for Br and I and at least 2 Å for each metal. Elements past Kr have def2's scalar-relativistic core potentials, and there is no other relativity, no spin–orbit coupling and no counterpoise correction. The second continuum is C-PCM, with 1.2 times the van der Waals radii (1.32 Å for H, and at least 2.4 Å for metals) and no surface tensions. The values in a vacuum are on the same structures. There most ions with two or more negative charges don't bind their last electrons, which only the basis holds in. CCSD(T) is a composite estimate of its basis limit in a vacuum, with ωB97M-V's solvation energy added: Hartree–Fock in quadruple zeta, MP2's correlation extrapolated from triple and quadruple zeta (both by PySCF), and Psi4's DLPNO-CCSD(T) less its local MP2 in triple zeta, with its normal cut-offs, but for a tight one on pairs and looser ones on triples. The bases are jun-cc-pV(n+d)Z for H, B to F and Al to Cl, cc-pwCVnZ for the d block, and aug-cc-pwCVnZ less its highest diffuse shell for the heavier p block, with core potentials from Cu on. The d block's outer cores and the heavier p block's d shells are correlated, and other cores are frozen. On 14 small reactions of ours, the local approximation was 0.014 eV (0.6% of their mean size) from canonical CCSD(T) on average, and at most 0.04 eV (3%), and bound every complex a little too weakly.", "charges_and_bond_orders": "Charges, Wiberg's bond orders (both in intrinsic atomic orbitals) and frontier levels are ωB97M-V's in SMD. Atoms are numbered by their lines in that point's own structure, and angles are in degrees.", "free_energies": "A free energy adds to each method's energy the zero-point and thermal terms of a rigid rotor and harmonic oscillator, with Grimme's free-rotor entropy for soft modes, at 1 mol/L. Each state is the lowest arrangement that was found for it, with no symmetry number or entropy of conformers, so values are for one bond. Changes of conformer and of hydrogen bonds, the moves of protons away from an intermediate's centre or within the reactants' and products' complexes, and a metal's uptake of water are all taken to be fast.", "barriers_and_rates": "The barrier is the largest rise in free energy along the path, from the separate reactants, their complex, or any intermediate that is reached before that rise's top. B3LYP-D4, with estimated thermal terms, judges which minima off the path are so reached. But where such a minimum seemed deep enough to raise the barrier, and its way in lay within about 30 kJ/mol of that top, ωB97M-V at 25 °C settles it for all methods. Every method's barrier is along the path that is lowest by ωB97M-V, which needn't be its own lowest. Rates are Eyring's, with no tunnelling or recrossing. The continuum is that of pure water at 25 °C at every temperature, which is a rough stand-in for a hot or concentrated bath, and its own entropy is counted in the energy. Bringing molecules together costs a gas's entropy here, so a barrier from the separate reactants probably grows too fast with temperature, by roughly 15 kJ/mol in 100 K, and these rates give no reliable activation energy."}, "known_errors": "These calculations missed their check against measurements, in every method. On 31 measured rates of molecules in water, ωB97M-V's barriers are 13 kJ/mol (17%) off on average, which is over a hundredfold in rate. It orders 49 of 53 clearly different pairs of molecules' rates rightly, but its differences are about as far off as the measured ones are large. Against 19 etch rates of Si, Ge and their compounds, each taken as one site's barrier, it's 27 kJ/mol (30%) off, and orders only 16 of 21 clear pairs rightly, so it doesn't predict selectivities. Its 22 activation energies are 30 kJ/mol (51%) too low on average. No molecule tested an oxidation, fluoride's attack on Si, or any bond of Si or Ge but Si–O, and nothing tested HfO₂, ZrO₂, a low-k film or any III–V compound but AlN. For bonds of Ge, ωB97M-V rightly makes SiGe slower than Si in TMAH, but with a barrier 40 kJ/mol (46%) too high. That of Ge in H₂O₂ is 57 (83%) too high, which wrongly makes it slower than Si there, though it really etches far faster. In our own tests, three new searches in place of the one, with an earlier and less thorough way of following them up, moved 102 barriers by 4 kJ/mol (6%) on average, 13 of them by over 10, and by at most 26. Converging and vibrating the structures again in a triple-zeta basis on every atom moved 21 smaller cases' barriers by 1.2 kJ/mol (1.4%) on average, and by at most 4. The forces leave out the grid's response. Adding it, on a finer grid, moved 34 structures' free energies by 0.3 kJ/mol on average (0.4% of a typical barrier), and by at most 3.", "separate_reactants": {"about": "The zero of every level is the cluster alone at 1 mol/L, and the etchant together with its waters at 13.8 mol/L, which is pure water's 55.3 shared among such clusters, each in the continuum.", "cluster": {"centre": "Si2", "centre's_charge": 1.64, "centre's_neighbours": [{"atoms": "Si2–Ge5", "group": "GeH₃, which leaves", "length_ang": 2.38, "bond_order": 0.9, "charge": 0.14}, {"atoms": "Si2–O1", "group": "OH", "length_ang": 1.636, "bond_order": 0.77, "charge": -0.91, "hydrogen_bonds_accepted": 0, "angle_from_the_leaving_atom": 115}, {"atoms": "Si2–O3", "group": "OH", "length_ang": 1.636, "bond_order": 0.77, "charge": -0.91, "hydrogen_bonds_accepted": 0, "angle_from_the_leaving_atom": 115}, {"atoms": "Si2–F4", "group": "F", "length_ang": 1.628, "bond_order": 0.6, "charge": -0.59, "hydrogen_bonds_accepted": 0, "angle_from_the_leaving_atom": 108}], "highest_filled_eV": -10.165, "lowest_empty_eV": 0.762}, "etchant_with_its_waters": {"molecules": "4 H₂O", "highest_filled_eV": -11.552}}, "mechanism": "associative: the centre takes a new group, and the bond breaks afterwards", "lowest_path_found": [{"point": "the reactants' complex", "molecules": "GeSiH₅O₂F + 4 H₂O", "free_energy_at_25_C_kJ_per_mol": {"ωB97M-V": 9.2, "PBE0-D3(BJ)": 4.1, "r²SCAN-D4": 3.3, "LC-ωPBE-D3(BJ)": 9.5, "ωB97M-V in C-PCM": 9.4}, "energy_without_thermal_terms_by_ωB97M-V_kJ_per_mol": -40.1, "centre": "Si2", "centre's_charge": 1.62, "centre's_neighbours": [{"atoms": "Si2–Ge5", "group": "GeH₃, which leaves", "length_ang": 2.378, "bond_order": 0.9, "charge": 0.14}, {"atoms": "Si2–O1", "group": "OH", "length_ang": 1.627, "bond_order": 0.79, "charge": -0.94, "hydrogen_bonds_accepted": 0, "angle_from_the_leaving_atom": 115}, {"atoms": "Si2–O3", "group": "OH", "length_ang": 1.635, "bond_order": 0.78, "charge": -0.91, "hydrogen_bonds_accepted": 1, "angle_from_the_leaving_atom": 108}, {"atoms": "Si2–F4", "group": "F", "length_ang": 1.627, "bond_order": 0.6, "charge": -0.59, "hydrogen_bonds_accepted": 0, "angle_from_the_leaving_atom": 109}]}, {"point": "saddle 1", "what": "Between the two ends of its descents, Si2–O8 forms, H17 moves from O9 to O7 and H22 moves from O8 to O9.", "unstable_mode_per_cm": "495i", "that_mode_mostly_changes": ["O9–H17", "O7–H17"], "free_energy_at_25_C_kJ_per_mol": {"ωB97M-V": 64.4, "PBE0-D3(BJ)": 57.9, "r²SCAN-D4": 49.6, "LC-ωPBE-D3(BJ)": 60.1, "ωB97M-V in C-PCM": 73.2}, "energy_without_thermal_terms_by_ωB97M-V_kJ_per_mol": 12.1, "centre": "Si2", "centre's_charge": 1.62, "centre's_neighbours": [{"atoms": "Si2–Ge5", "group": "GeH₃, which leaves", "length_ang": 2.409, "bond_order": 0.83, "charge": 0.07}, {"atoms": "Si2–O1", "group": "OH", "length_ang": 1.684, "bond_order": 0.71, "charge": -0.92, "hydrogen_bonds_accepted": 0, "angle_from_the_leaving_atom": 120}, {"atoms": "Si2–O3", "group": "OH", "length_ang": 1.699, "bond_order": 0.66, "charge": -0.88, "hydrogen_bonds_accepted": 1, "angle_from_the_leaving_atom": 120}, {"atoms": "Si2–F4", "group": "F", "length_ang": 1.73, "bond_order": 0.46, "charge": -0.66, "hydrogen_bonds_accepted": 0, "angle_from_the_leaving_atom": 87}, {"atoms": "Si2–O8", "group": "OH", "length_ang": 1.811, "bond_order": 0.51, "charge": -0.89, "hydrogen_bonds_accepted": 1, "angle_from_the_leaving_atom": 94}], "other_changing_bonds": [{"atoms": "O7–H17", "length_ang": 1.174, "bond_order": 0.45}, {"atoms": "O8–H22", "length_ang": 1.548, "bond_order": 0.18}, {"atoms": "O9–H17", "length_ang": 1.248, "bond_order": 0.39}, {"atoms": "O9–H22", "length_ang": 1.027, "bond_order": 0.66}]}, {"point": "intermediate 1", "what": "an adduct", "molecules": "GeSiH₆O₃F⁻ + H₃O⁺ + 2 H₂O", "free_energy_at_25_C_kJ_per_mol": {"ωB97M-V": 52.2, "PBE0-D3(BJ)": 47.1, "r²SCAN-D4": 39.8, "LC-ωPBE-D3(BJ)": 51.3, "ωB97M-V in C-PCM": 53.6}, "energy_without_thermal_terms_by_ωB97M-V_kJ_per_mol": -8.2, "centre": "Si2", "centre's_charge": 1.6, "centre's_neighbours": [{"atoms": "Si2–Ge5", "group": "GeH₃, which leaves", "length_ang": 2.403, "bond_order": 0.85, "charge": 0.1}, {"atoms": "Si2–O1", "group": "OH", "length_ang": 1.692, "bond_order": 0.68, "charge": -0.87, "hydrogen_bonds_accepted": 1, "angle_from_the_leaving_atom": 122}, {"atoms": "Si2–O3", "group": "OH", "length_ang": 1.696, "bond_order": 0.67, "charge": -0.88, "hydrogen_bonds_accepted": 1, "angle_from_the_leaving_atom": 120}, {"atoms": "Si2–F4", "group": "F", "length_ang": 1.76, "bond_order": 0.46, "charge": -0.66, "hydrogen_bonds_accepted": 0, "angle_from_the_leaving_atom": 87}, {"atoms": "Si2–O9", "group": "OH", "length_ang": 1.791, "bond_order": 0.51, "charge": -0.85, "hydrogen_bonds_accepted": 1, "angle_from_the_leaving_atom": 94}]}, {"point": "saddle 2", "what": "Between the two ends of its descents, Si2–Ge5 breaks.", "unstable_mode_per_cm": "74i", "that_mode_mostly_changes": ["Si2–Ge5"], "free_energy_at_25_C_kJ_per_mol": {"ωB97M-V": 70.9, "PBE0-D3(BJ)": 68.4, "r²SCAN-D4": 60.5, "LC-ωPBE-D3(BJ)": 86.5, "ωB97M-V in C-PCM": 78.7}, "energy_without_thermal_terms_by_ωB97M-V_kJ_per_mol": 22.4, "centre": "Si2", "centre's_charge": 1.91, "centre's_neighbours": [{"atoms": "Si2–Ge5", "group": "GeH₃, which leaves", "length_ang": 3.162, "bond_order": 0.25, "charge": -0.35}, {"atoms": "Si2–O1", "group": "OH", "length_ang": 1.652, "bond_order": 0.71, "charge": -0.87, "hydrogen_bonds_accepted": 1, "angle_from_the_leaving_atom": 82}, {"atoms": "Si2–O3", "group": "OH", "length_ang": 1.638, "bond_order": 0.76, "charge": -0.9, "hydrogen_bonds_accepted": 0, "angle_from_the_leaving_atom": 83}, {"atoms": "Si2–F4", "group": "F", "length_ang": 1.629, "bond_order": 0.58, "charge": -0.61, "hydrogen_bonds_accepted": 0, "angle_from_the_leaving_atom": 179}, {"atoms": "Si2–O7", "group": "OH", "length_ang": 1.652, "bond_order": 0.71, "charge": -0.87, "hydrogen_bonds_accepted": 1, "angle_from_the_leaving_atom": 82}]}, {"point": "intermediate 2", "what": "an intermediate with the bond broken and a new group on the centre", "molecules": "SiH₃O₃F + GeH₃⁻ + H₃O⁺ + 2 H₂O", "free_energy_at_25_C_kJ_per_mol": {"ωB97M-V": 43.9, "PBE0-D3(BJ)": 39.9, "r²SCAN-D4": 30.9, "LC-ωPBE-D3(BJ)": 59.9, "ωB97M-V in C-PCM": 48.8}, "energy_without_thermal_terms_by_ωB97M-V_kJ_per_mol": 3.3, "centre": "Si2", "centre's_charge": 2.01, "centre's_neighbours": [{"atoms": "Si2–Ge5", "group": "GeH₃, which leaves", "length_ang": 4.483, "bond_order": 0, "charge": -0.28}, {"atoms": "Si2–O1", "group": "OH", "length_ang": 1.61, "bond_order": 0.8, "charge": -0.93, "hydrogen_bonds_accepted": 0, "angle_from_the_leaving_atom": 103}, {"atoms": "Si2–O3", "group": "OH", "length_ang": 1.637, "bond_order": 0.73, "charge": -0.89, "hydrogen_bonds_accepted": 1, "angle_from_the_leaving_atom": 71}, {"atoms": "Si2–F4", "group": "F", "length_ang": 1.608, "bond_order": 0.62, "charge": -0.59, "hydrogen_bonds_accepted": 0, "angle_from_the_leaving_atom": 150}, {"atoms": "Si2–O9", "group": "OH", "length_ang": 1.619, "bond_order": 0.79, "charge": -0.91, "hydrogen_bonds_accepted": 0, "angle_from_the_leaving_atom": 53}], "imaginary_modes_counted_as_real_per_cm": ["28i"]}, {"point": "saddle 3", "what": "Between the two ends of its descents, H18 moves from O7 to Ge5.", "unstable_mode_per_cm": "450i", "that_mode_mostly_changes": ["Ge5–H18", "O7–H18"], "free_energy_at_25_C_kJ_per_mol": {"ωB97M-V": 48.7, "PBE0-D3(BJ)": 42.8, "r²SCAN-D4": 32.8, "LC-ωPBE-D3(BJ)": 63.4, "ωB97M-V in C-PCM": 54.4}, "energy_without_thermal_terms_by_ωB97M-V_kJ_per_mol": 5.1, "centre": "Si2", "centre's_charge": 2.01, "centre's_neighbours": [{"atoms": "Si2–Ge5", "group": "GeH₃, which leaves", "length_ang": 4.314, "bond_order": 0, "charge": -0.2}, {"atoms": "Si2–O1", "group": "OH", "length_ang": 1.61, "bond_order": 0.81, "charge": -0.93, "hydrogen_bonds_accepted": 0, "angle_from_the_leaving_atom": 84}, {"atoms": "Si2–O3", "group": "OH", "length_ang": 1.643, "bond_order": 0.71, "charge": -0.89, "hydrogen_bonds_accepted": 1, "angle_from_the_leaving_atom": 83}, {"atoms": "Si2–F4", "group": "F", "length_ang": 1.605, "bond_order": 0.63, "charge": -0.59, "hydrogen_bonds_accepted": 0, "angle_from_the_leaving_atom": 160}, {"atoms": "Si2–O9", "group": "OH", "length_ang": 1.618, "bond_order": 0.78, "charge": -0.91, "hydrogen_bonds_accepted": 0, "angle_from_the_leaving_atom": 55}], "other_changing_bonds": [{"atoms": "Ge5–H18", "length_ang": 1.969, "bond_order": 0.41}, {"atoms": "O7–H18", "length_ang": 1.141, "bond_order": 0.49}]}, {"point": "the products' complex", "molecules": "SiH₃O₃F + GeH₄ + 3 H₂O", "free_energy_at_25_C_kJ_per_mol": {"ωB97M-V": -92.5, "PBE0-D3(BJ)": -80.2, "r²SCAN-D4": -90.6, "LC-ωPBE-D3(BJ)": -85.9, "ωB97M-V in C-PCM": -84.8}, "energy_without_thermal_terms_by_ωB97M-V_kJ_per_mol": -126.3, "centre": "Si2", "centre's_charge": 1.99, "centre's_neighbours": [{"atoms": "Si2–Ge5", "group": "GeH₄, which leaves", "length_ang": 4.455, "bond_order": 0, "charge": 0.39}, {"atoms": "Si2–O1", "group": "OH", "length_ang": 1.616, "bond_order": 0.79, "charge": -0.94, "hydrogen_bonds_accepted": 0}, {"atoms": "Si2–O3", "group": "OH", "length_ang": 1.622, "bond_order": 0.77, "charge": -0.94, "hydrogen_bonds_accepted": 0}, {"atoms": "Si2–F4", "group": "F", "length_ang": 1.619, "bond_order": 0.6, "charge": -0.6, "hydrogen_bonds_accepted": 0}, {"atoms": "Si2–O9", "group": "OH", "length_ang": 1.619, "bond_order": 0.79, "charge": -0.95, "hydrogen_bonds_accepted": 0}]}], "barrier": {"at_25_C_kJ_per_mol": {"ωB97M-V": 70.9, "PBE0-D3(BJ)": 68.4, "r²SCAN-D4": 60.5, "LC-ωPBE-D3(BJ)": 86.5, "ωB97M-V in C-PCM": 78.7}, "range_over_the_methods_kJ_per_mol": 26.0, "that_range_as_percent_of_ωB97M-V's_barrier": 37, "by_ωB97M-V_it_runs": "from the separate reactants to saddle 2", "its_parts_by_ωB97M-V_kJ_per_mol": {"energy_in_a_vacuum": 73.9, "the_continuum": -51.5, "zero_point_energy": 2.6, "thermal_enthalpy": -2.9, "minus_T_times_entropy": 48.8}, "the_same_rise_by_the_structures'_B3LYP-D4_kJ_per_mol": 80.1}, "rates": [{"celsius": 25, "barrier_by_ωB97M-V_kJ_per_mol": 70.9, "log10_of_the_rate_per_second_in_pure_water": {"ωB97M-V": 0.4, "PBE0-D3(BJ)": 0.8, "r²SCAN-D4": 2.2, "LC-ωPBE-D3(BJ)": -2.4, "ωB97M-V in C-PCM": -1.0}}, {"celsius": 80, "barrier_by_ωB97M-V_kJ_per_mol": 80.6, "log10_of_the_rate_per_second_in_pure_water": {"ωB97M-V": 0.9, "PBE0-D3(BJ)": 1.3, "r²SCAN-D4": 2.5, "LC-ωPBE-D3(BJ)": -1.4, "ωB97M-V in C-PCM": -0.2}}, {"celsius": 160, "barrier_by_ωB97M-V_kJ_per_mol": 94.9, "log10_of_the_rate_per_second_in_pure_water": {"ωB97M-V": 1.5, "PBE0-D3(BJ)": 1.8, "r²SCAN-D4": 2.8, "LC-ωPBE-D3(BJ)": -0.4, "ωB97M-V in C-PCM": 0.6}}], "net_reaction": {"about": "That bond's reaction with the neutral reagent, between separate molecules in the continuum with no explicit water, each at 1 mol/L but for water, which is pure. Against eight measured equilibria, ωB97M-V's net reactions are 28 kJ/mol (109%) too favourable for the four in which HF replaces a borate's OH, and 6 (47%) off on average for the rest.", "smiles": "O + O[Si](O)(F)[GeH3] >> O[Si](O)(O)F + [GeH4]", "free_energy_at_25_C_kJ_per_mol": {"ωB97M-V": -109.7, "PBE0-D3(BJ)": -95.3, "r²SCAN-D4": -108.1, "LC-ωPBE-D3(BJ)": -101.3, "CCSD(T)": -108.3, "ωB97M-V in C-PCM": -115.2}, "energy_without_thermal_terms_by_ωB97M-V_kJ_per_mol": -92.9}, "other_saddles_or_held_points": {"about": "These are the structures' own B3LYP-D4 energies, with no thermal terms, above the reactants' complex. None is on the paths above.", "list": [{"between": ["the reactants' complex", "an adduct"], "is_a_saddle": true, "energy_kJ_per_mol": 34.3, "changing_bonds_ang": ["Si–O 2.30"]}, {"between": ["intermediate 2", "an adduct"], "is_a_saddle": true, "energy_kJ_per_mol": 97.4, "changing_bonds_ang": ["Si–Ge 3.03", "O–H 1.05", "O–H 1.47"]}]}, "starts_in_the_search": 8806, "series": ["Si–GeH₃, with OH or F on the centre, in which what changes is the number of F groups on the centre", "Si(OH)₂F–GeH₃ with each etchant"], "structures_ang": {"the separate cluster": ["O 0.537 -1.932 0.623", "Si 0.707 -0.336 0.307", "O 1.909 -0.325 -0.802", "F 1.263 0.384 1.657", "Ge -1.282 0.798 -0.342", "H -0.150 -2.229 1.241", "H 2.162 0.509 -1.227", "H -1.829 0.169 -1.636", "H -2.340 0.675 0.769", "H -0.977 2.286 -0.590"], "the reactants' complex": ["O -1.395 1.525 -0.917", "Si -1.883 0.464 0.217", "O -1.263 -1.032 -0.007", "F -3.491 0.388 -0.017", "Ge -1.476 1.118 2.466", "O 1.205 1.885 -1.284", "O 1.220 -1.518 1.245", "O 2.153 -0.678 -1.175", "O -0.155 -1.615 -2.333", "H -0.413 1.680 -1.046", "H -0.926 -1.299 -0.917", "H 0.044 1.256 2.687", "H -2.017 0.064 3.452", "H -2.143 2.472 2.773", "H 1.603 2.393 -0.560", "H 1.631 0.994 -1.241", "H 1.329 -0.855 1.944", "H 0.295 -1.403 0.936", "H 3.072 -0.917 -1.368", "H 1.965 -0.998 -0.256", "H 0.760 -1.364 -2.060", "H -0.114 -2.561 -2.539"], "saddle 1": ["O 1.084 -2.727 -1.630", "Si 0.394 -1.560 -0.631", "O 1.057 -1.298 0.911", "F -0.603 -2.787 0.070", "Ge -1.635 -0.443 -1.293", "O -0.666 -0.151 2.647", "O -0.648 2.099 1.389", "O 1.460 -0.240 -1.263", "O 1.226 2.068 -0.144", "H 1.806 -2.391 -2.180", "H 1.789 -0.663 0.916", "H -2.575 -0.172 -0.089", "H -1.446 0.929 -1.992", "H -2.482 -1.298 -2.275", "H -1.526 -0.593 2.573", "H -0.508 2.809 2.038", "H 0.258 2.079 0.644", "H -0.688 1.218 1.911", "H -0.052 -0.673 2.067", "H 1.371 -0.081 -2.215", "H 1.069 2.721 -0.845", "H 1.313 1.156 -0.609"], "intermediate 1": ["O -0.223 -1.207 1.146", "Si -0.726 0.380 0.844", "O -1.430 0.705 -0.664", "F -2.310 -0.006 1.506", "Ge -0.574 2.116 2.499", "O 1.739 -0.654 -1.710", "O -0.453 -0.257 -3.021", "O 1.318 -2.840 -0.397", "O 0.911 0.702 0.192", "H -0.924 -1.743 1.546", "H -2.397 0.630 -0.651", "H -0.413 1.519 3.921", "H 0.613 3.095 2.311", "H -1.852 2.990 2.557", "H 0.959 -0.559 -2.358", "H 1.676 -1.589 -1.313", "H -0.414 0.451 -3.682", "H -0.874 0.149 -2.219", "H 1.433 -0.032 -0.889", "H 2.078 -3.173 0.104", "H 1.087 1.641 0.026", "H 0.778 -2.317 0.250"], "saddle 2": ["O 0.287 -1.433 0.468", "Si -0.933 -0.362 0.773", "O -2.207 -0.856 1.676", "F -0.159 0.505 1.915", "Ge -2.388 -2.035 -1.481", "O 0.740 2.795 -0.635", "O -1.156 0.869 -0.307", "O 2.702 1.970 0.684", "O 2.847 -0.502 0.307", "H 0.079 -2.103 -0.205", "H -2.851 -1.405 1.200", "H -2.807 -1.357 -2.856", "H -1.679 -3.311 -2.110", "H -3.786 -2.728 -1.178", "H 0.398 3.640 -0.299", "H 0.002 2.143 -0.529", "H -1.603 0.610 -1.129", "H 1.944 -0.899 0.385", "H 1.865 2.335 0.152", "H 2.763 0.924 0.554", "H 3.389 -0.943 0.982", "H 2.552 2.144 1.630"], "intermediate 2": ["O -0.490 -1.055 -2.127", "Si -0.885 -1.909 -0.820", "O -1.976 -1.051 0.047", "F -1.609 -3.229 -1.383", "Ge 1.278 0.257 2.455", "O 1.518 0.752 -2.093", "O -2.061 1.693 -0.276", "O 0.467 2.048 -0.034", "O 0.352 -2.454 0.072", "H 0.264 -0.412 -2.122", "H -2.307 -1.391 0.893", "H 0.405 0.227 3.782", "H 1.270 -1.332 2.244", "H 2.699 0.295 3.164", "H 1.621 1.261 -2.915", "H 2.397 0.382 -1.904", "H -2.157 0.725 -0.117", "H -2.564 2.125 0.432", "H 0.890 1.602 -0.830", "H -0.553 1.939 -0.127", "H 0.684 -1.940 0.841", "H 0.757 1.467 0.818"], "saddle 3": ["O 0.266 -1.580 -1.712", "Si -0.941 -2.071 -0.766", "O -2.106 -0.932 -0.550", "F -1.601 -3.320 -1.526", "Ge 1.126 0.196 2.266", "O 1.576 0.718 -1.276", "O -1.483 1.262 0.963", "O -0.360 2.659 -0.908", "O -0.530 -2.638 0.693", "H 0.755 -0.727 -1.546", "H -2.529 -0.543 -1.333", "H 1.744 0.465 3.692", "H 1.289 -1.390 2.266", "H 2.424 0.502 1.399", "H 2.304 0.864 -1.901", "H 1.994 0.679 -0.393", "H -1.818 0.457 0.487", "H -0.557 0.895 1.521", "H -0.904 2.763 -1.704", "H 0.357 2.027 -1.158", "H 0.100 -2.149 1.260", "H -1.105 1.862 0.226"], "the products' complex": ["O 0.817 1.228 2.563", "Si -0.493 1.072 1.629", "O -0.199 1.577 0.116", "F -1.552 2.101 2.295", "Ge 1.555 -1.113 -1.669", "O -1.767 0.741 -1.938", "O 2.937 -0.342 2.071", "O -2.671 -1.273 -0.271", "O -1.114 -0.421 1.717", "H 1.613 0.659 2.380", "H -0.781 1.299 -0.636", "H 0.485 -1.606 -0.685", "H 0.892 -0.344 -2.825", "H 2.539 -0.177 -0.944", "H -1.213 0.436 -2.676", "H -2.382 1.385 -2.324", "H -3.617 -1.171 -0.086", "H 3.037 -0.439 1.110", "H -2.465 -0.593 -0.953", "H 2.330 -2.315 -2.239", "H 3.774 0.051 2.367", "H -1.724 -0.755 1.000"]}, "run_times": ["search by a learned potential (OrbMol-v2) plus a model of solvation, 2 runs (12 to 22 atoms): 287 to 1,113 s each on 16 vCPUs (AMD EPYC).", "convergence of saddles, with the descents to their ends, by B3LYP-D4 in C-PCM water, in PySCF, 5 runs (22 atoms): 340 to 830 s each on 8 vCPUs (AMD EPYC, Intel Xeon).", "relaxation of the lowest candidates by B3LYP-D4 in C-PCM water, in PySCF, 4 runs (22 atoms): 289 to 691 s each on 8 vCPUs (AMD EPYC, Intel Xeon).", "vibrations by B3LYP-D4 in C-PCM water, in PySCF, 7 runs (22 atoms): 464 to 591 s each on 16 vCPUs (AMD EPYC, Intel Xeon).", "def2-TZVPD single points in PySCF, in four functionals in SMD water, and in ωB97M-V also in C-PCM and a vacuum, 14 runs (3 to 22 atoms): 18 to 841 s each on 4 vCPUs (AMD EPYC, Intel Xeon).", "search by a learned potential (OrbMol-v2) plus a model of solvation, 4 runs (3 to 10 atoms): 10 to 236 s each on 4 vCPUs (AMD EPYC).", "relaxation of the lowest candidates by B3LYP-D4 in C-PCM water, in PySCF, 5 runs (3 to 12 atoms): 17 to 133 s each on 4 vCPUs (AMD EPYC, Intel Xeon).", "vibrations by B3LYP-D4 in C-PCM water, in PySCF, 5 runs (3 to 12 atoms): 7 to 235 s each on 4 vCPUs (AMD EPYC, Intel Xeon)."]}